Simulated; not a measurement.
{"formula": "Zr8Co2N", "space_group": "C2/m", "property": "surface energy and work function", "of": {"face": "(2 0 1)", "termination": "2 Zr, with Zr at 0.19 Å beneath it as cut"}, "method": {"name": "r²SCAN on a slab", "program": "dft", "known_error": "In our r²SCAN tests, work functions were 0.2 eV too low on average and up to 0.7 (37 faces of 16 crystals), and five elements' mean surface energies within 21% of measurement; compounds' are untested."}, "notes": ["The surface stress is rough: in our test on one face of a metal, it went from 0.8 to 1.9 N/m with the mesh and the thickness.", "The cut breaks 33.4 Zr–Zr (2.94 to 3.65 Å) bonds per nm², for the two new faces together.", "The slab is bare and stoichiometric. A learned potential (PET-OMat) chose its cut and starting positions, from which r²SCAN relaxed it. A reconstruction may have been missed, and no other thickness was tried."], "values": {"surface_energy_J_per_m2": 1.56, "work_function_eV": 4.04, "tensile_surface_stress_averaged_over_directions_N_per_m": 1.1, "outer_atoms_move_out_from_slab_middle_A": {"Zr": {"least": -0.18, "greatest": 0.1}}}, "structure": {"cell": {"a": 16.032, "b": 3.291, "c": 7.916, "beta": 95.82}, "sites": [["Zr", "4i", 0.0915, 0, 0.5411], ["Zr", "4i", 0.148, 0, 0.9857], ["Zr", "4i", 0.2886, 0, 0.6657], ["Zr", "4i", 0.4852, 0, 0.8077], ["Co", "4i", 0.323, 0, 0.2537], ["N", "2a", 0, 0, 0]], "relaxed_in": "r²SCAN", "starting_structure": "a calculated one from the Alexandria database", "slab": {"atoms": 22, "thickness_A": 10.7, "surface_cell": {"a": 3.29, "b": 11.94, "gamma": 82.1}}}, "ground_state": {"method": "r²SCAN", "program": "dft", "energy_above_hull_meV_per_atom": 30, "magnetic_order": "none"}, "run_times": {"this_property": ["The learned potential PET-OMat, first guess at the structure, which DFT may not use (11 atoms): 7 s on 4 vCPUs (AMD EPYC).", "The learned potential PET-OMat, screening and relaxations of candidate slabs, 3 runs (at most 112 atoms): from 33 s (1 face) to 3.6 min (14 faces) on 16 vCPUs, summing to 4.7 min.", "r²SCAN relaxation in a fixed cell, 3 runs (22 atoms, cell with vacuum): from 33 s (44 k-points, 6 steps) to 70 s (55 k-points, 7 steps) on 16 vCPUs, summing to 2.5 min.", "r²SCAN single point, 6 runs: from 27 s (11 atoms, 1,105 k-points) to 80 s (22 atoms, 119 k-points, cell with vacuum) on 16 vCPUs, summing to 5.0 min.", "Together these used 3.3 vCPU-hours.", "These runs were for 3 cuts of its faces together."]}}